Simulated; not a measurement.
{"formula": "YSb3", "space_group": "Pmm2", "property": "relaxed structure and formation energy", "method": {"name": "r²SCAN+rVV10", "program": "dft"}, "notes": ["A learned potential took the relaxation's first steps, and DFT finished it. No distortion of lower symmetry was looked for, except any that an order of spins or orbitals brings, so the crystal may be unstable against one.", "The values with spin–orbit coupling rest on a further run, with no atom moved. All the others leave it out.", "The hull is built from a list of measured and predicted phases of these elements, in the same method. Most of those were relaxed by a learned potential and then loosely by DFT, which in a few left the potential's cell as it was.", "In our tests the cohesive energies of 22 transition metals missed by 0.4 eV per atom on average, and a compound carries its elements' errors in proportion.", "The states at the Fermi level are averaged over about 0.1 eV.", "A label such as Sb1 counts that element's sites, in the structure's order.", "The formation energy is relative to hcp Y (ferromagnetic in r²SCAN+rVV10, unlike the real metal; the moments lower that metal by about 40 meV per Y atom) and rhombohedral Sb.", "Our list of phases has no other structure of this formula, so none was compared."], "values": {"formation_energy_eV_per_atom": -0.603, "energy_above_hull_meV_per_atom": 99, "cohesive_energy_eV_per_atom": 3.79, "band_gap_eV": 0.0, "states_at_fermi_level_per_eV_per_atom": 0.05, "unenhanced_sommerfeld_coefficient_mJ_per_K2_per_mol_of_atoms": 0.12, "density_g_per_cm3": 6.26, "volume_Å3_per_atom": 30.1, "magnetic_order": "none", "formation_energy_with_spin_orbit_eV_per_atom": -0.603, "band_gap_with_spin_orbit_eV": 0.0, "states_at_fermi_level_with_spin_orbit_per_eV_per_atom": 0.05, "dimensions_of_bonding": 3, "is_polar": true, "nearest_neighbours_Å": {"Sb–Sb": 2.91, "Y–Sb": 3.09}, "neighbours": {"Y": "6 Sb (2 at 3.09, 2 at 3.12 and 2 at 3.15 Å) [octahedron, angles 84 to 96°]", "Sb1": "4 Sb (2 at 2.91 and 2 at 3.35 Å) and 2 Y at 3.12 Å", "Sb2": "4 Y (2 at 3.09 and 2 at 3.15 Å) and 2 Sb at 3.17 Å", "Sb3": "6 Sb (2 at 2.91, 2 at 3.17 and 2 at 3.35 Å) [octahedron, uneven bonds, angles 80 to 98°]"}, "lowest_mixture_of_other_formulas": [{"formula": "YSb", "space_group": "Fm-3m", "share_of_atoms": 0.5, "formation_energy_eV_per_atom": -1.405, "structure_is_from": "the Materials Project"}, {"formula": "Sb", "share_of_atoms": 0.5}], "energy_above_that_mixture_meV_per_atom": 99}, "structure": {"cell": {"a": 4.352, "b": 6.187, "c": 4.472}, "sites": [["Y", "1a", 0, 0, 0], ["Sb", "1b", 0, 0.5, 0.0944], ["Sb", "1c", 0.5, 0, 0.5094], ["Sb", "1d", 0.5, 0.5, 0.6637]], "relaxed_in": "r²SCAN+rVV10", "before_relaxation": {"source": "a calculated one from the Alexandria database", "space_group": "Pmm2", "cell": {"a": 4.377, "b": 6.198, "c": 4.523}, "sites": [["Y", "1a", 0, 0, 0], ["Sb", "1b", 0, 0.5, 0.1111], ["Sb", "1c", 0.5, 0, 0.5116], ["Sb", "1d", 0.5, 0.5, 0.6785]]}}, "notes_on_the_results": {"notes": ["No moments survive from a start with parallel spins.", "It has no gap, as the valence and conduction bands overlap, by at least 0.59 eV.", "With spin–orbit coupling it has no gap, as the valence and conduction bands overlap by at least 0.56 eV. Without it there is none, as they overlap by at least 0.59 eV. The two overlaps come from different k-points, so a change in them needn't all be the coupling's."], "on_the_method": {"known_error": "On compounds with a large volume per atom in our tests, it missed measured formation enthalpies by 0.06 eV per atom and volumes by 1.7% on average. Its competing phases and elements may have used any of our builds. Put on one zero, their energies agreed within 0.13 meV per atom in nine of ten, but about one magnetic run in fifty ended in another state."}}, "run_times": {"relaxation_and_ground_state": ["The learned potential PET-MAD, first guess at the structure, which DFT may not use (4 atoms): 15 s on 4 vCPUs (Intel Xeon).", "r²SCAN+rVV10 single point, 3 runs (4 atoms): from 5 s (280 k-points, light settings) to 13 s (72 k-points, spin-polarised) on 4 vCPUs (AMD EPYC), summing to 29 s.", "r²SCAN+rVV10 relaxation (4 atoms, 288 k-points, 6 steps): 17 s on 4 vCPUs (AMD EPYC).", "r²SCAN+rVV10 relaxation (4 atoms, 1,760 k-points, 9 steps): 27 s on 16 vCPUs (AMD EPYC).", "r²SCAN+rVV10 single point with band energies, 2 runs (4 atoms, 392 k-points): 8 s (bands at 318 k-points) and 12 s (bands at 1,003 k-points) on 16 vCPUs (AMD EPYC).", "r²SCAN+rVV10 single point with band energies (4 atoms, 392 k-points, bands at 15 k-points): 10 s on 4 vCPUs (AMD EPYC).", "r²SCAN+rVV10 single point with density of states (4 atoms, 1,372 k-points): 13 s on 16 vCPUs (AMD EPYC).", "r²SCAN+rVV10+SOC single point with density of states (4 atoms, 1,372 k-points): 36 s on 16 vCPUs (AMD EPYC).", "r²SCAN+rVV10+SOC single point with band energies (4 atoms, 1,372 k-points, bands at 12 k-points): 24 s on 16 vCPUs (Intel Xeon).", "Together these used 37 vCPU-minutes."]}}